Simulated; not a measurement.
{"formula": "Ti3S4", "space_group": "Cmmm", "property": "Bader charges", "method": {"name": "r²SCAN, with Bader's analysis of the density", "program": "our DFT code", "known_error": "In our tests on over 100 crystals, our DFT code's and VASP's mean charges of an element differed by 0.01 e in the median, and by about 0.3 e at most, in perchlorates, where our DFT code's match a calculation with all the electrons."}, "notes": ["Sites are numbered by element in the order of the structure's list, and are given only where an element's atoms differ by 0.05 e or more.", "A Bader charge is not an oxidation state: in a salt it's usually smaller, and in an alloy it also counts how the atoms share the space.", "Our own script averages the atoms' charges, and gives any maximum of the density on a bond between two like atoms of a non-metal or metalloid to those atoms.", "Electrons between the atoms, as in an electride, count as an atom's unless the density has a maximum there.", "The remaining notes are on the crystal's structure and ground state.", "Without a U, r²SCAN can turn an insulating sulfide or selenide with moments into a metal, as r²SCAN did GaV₄S₈ in our tests, though most such metals had no gap in HSE06 either.", "r²SCAN can give a metal moments that are too large, or that the real one lacks, and can choose the wrong order."], "caution": "The crystal's structure or ground state is in some doubt; see the notes after the results.", "values": {"mean_charges_e": {"Ti": 1.65, "S": -1.24}, "charges_of_unlike_sites_e": {"Ti1": 1.69, "Ti2": 1.64, "S1": -1.18, "S2": -1.3}, "mean_basin_volumes_Å3": {"Ti": 9.6, "S": 22.8}}, "structure": {"cell": {"a": 7.068, "b": 9.735, "c": 3.482}, "sites": [["Ti", "2a", 0, 0, 0], ["Ti", "4f", 0.25, 0.25, 0.5], ["S", "4h", 0.2469, 0, 0.5], ["S", "4i", 0, 0.2558, 0]], "relaxed_in": "r²SCAN", "starting_structure": "a calculated one from the Alexandria database"}, "ground_state": {"method": "r²SCAN", "program": "our DFT code", "energy_above_hull_meV_per_atom": 75, "magnetic_order": "ferrimagnetic", "kind_of_order_is_decided_in_this_method": false}, "notes_on_the_results": {"notes": ["The remaining notes are on the crystal's structure and ground state.", "The crystal lies 75 meV per atom above another structure of this formula, one built by analogy with a form of Ti₃Se₄, in space group P6_3/m.", "The magnetic order is undecided, since the lowest states are too close to rank with confidence. Its opposed Ti moments are equal, as in an antiferromagnet, and it counts as ferrimagnetic only because the cell that was calculated lacks the symmetry that relates their sites in the structure that is given.", "In its magnetic order, a distortion shifts atoms by up to 0.03 Å, which is averaged out in the structure that is given."]}, "run_times": {"this_property": ["Our DFT code, r²SCAN single point with Bader charges (14 atoms, 432 k-points, spin-polarised): 48 s on 16 vCPUs (AMD EPYC)."]}}